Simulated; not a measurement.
{"material": "ScGa on 4H-SiC(000-1)", "family": "contacts to silicon carbide", "design": {"semiconductor": "4H-SiC", "face": "(000-1)", "contact": "ScGa"}, "name": "ScGa on 4H-SiC(000-1)", "semiconductor": "4H-SiC", "semiconductor_face": "(000-1)", "contact": "ScGa", "contact_structure": "relaxed from COD 2310243", "contact_space_group": "Cmcm", "spin": "none, so any magnetic order is left out", "terminating_element": null, "segregated_element": null, "method": "Periodic cells of alternating semiconductor and contact, each with two interfaces and its own orientation of the contact, which takes the strain. The learned potential PET-MAD chose each cell's endings and arrangement. Our DFT code then relaxed all but the semiconductor's middle in r²SCAN (PAW, 480 eV). A barrier joins r²SCAN's Fermi level to the bulk's HSE06 band edges through the electrostatic potential in that middle, with spin–orbit coupling in the valence edge. It is the named face's, and the interface energy is the mean of that face's and the opposite one's. The interface energy is against the bulk semiconductor and the strained contact, whose strain energy is the learned potential's, at the chemical potentials given, which are in the middle of any range that is left free, and against the pure element for any added atoms. That with no reservoir has each cell at the potentials that favour it least, of those that the two crystals allow. A relaxation has settled once its forces are under 0.12 eV/Å and the next step promises under 0.03 eV, or once they are under 0.35 eV/Å and two steps have gained under 0.03 eV.", "check_against_measurements": {"summary": "This method failed its comparison with measurements on such contacts. Against 8 published barriers of cleanly laid or reacted contacts on bare 6H-SiC, it was 0.39 eV off (root mean square), and 0.18 eV too high on average. Seven more, on oxygen-covered 3C-SiC, were 0.71 eV too low. Over all 15, the difference between two contacts was 0.51 eV off, which is worse than the 0.41 eV of predicting none, and had the right sign in only 12 of 23 pairs that differ by 0.2 eV or more. Most compounds, and interface energies, are unchecked. The calculated gaps are 0.11 to 0.14 eV under the measured ones in Hara's thesis (Kyoto University). So these values are this method's, and aren't known to be a real contact's.", "properties": {}}, "notes": ["on this polar face the barrier is rough, as the potential's slope in the semiconductor's middle is followed in a straight line to the face", "every interface is clean and at 0 K; the search lets the outer 3 to 4 Å of each crystal mix, which for a reactive metal can take up most or all of the contact, as that may be only 11 Å thick", "the search is short and can miss the lowest arrangement, and the barriers have no image lowering or band bending", "the k-mesh is shifted to leave out the zone's centre, so states at a band's very edge aren't sampled; a negative barrier means that the Fermi level lies in the band, and its size is rough", "VASP supplied the band edges' small steps from the k-mesh to the true extrema, and the spin–orbit shift", "the search could add or remove outer atoms, so the element that meets the contact needn't be the one that usually ends this face"], "electron_barrier_eV": 1.27, "hole_barrier_eV": 1.87, "hse06_band_gap_eV": 3.14, "interface_energy_J_per_m2": 1.33, "interface_energy_with_no_reservoir_J_per_m2": 1.71, "values_are": "means over the cells", "cells_without_a_result": 0, "barrier_standard_error_eV": 0.14, "barrier_standard_error_is": "from the 0.27 eV by which such a contact's cells usually scatter", "chemical_potentials_against_the_elements_eV": {"Si": -0.36, "C": -0.36, "Sc": -0.7, "Ga": -0.7}, "cells": [{"contact_face": "(001)", "contact_strains_percent": [2.8, -3.2], "area_angstrom2": 41.0, "formula": "C45Ga12Sc15Si46", "electron_barrier_eV": 1.23, "hole_barrier_eV": 1.91, "interface_energy_J_per_m2": 1.37, "rough_electron_barrier_at_the_opposite_face_eV": 1.1, "k_mesh": [6, 4, 1], "largest_force_eV_per_angstrom": 0.079, "relaxation_settled": true, "thickest_mixed_layer_angstrom": 0.3, "contact_atoms": 27, "contact_atoms_over_3.6_angstrom_from_the_semiconductors": 17, "structure_from_the_learned_potential": {"lattice_angstrom": [[4.614, 2.664, 0.0], [-6.152, 5.327, 0.0], [-4.167, 1.168, 36.621]], "species": ["Ga", "Sc", "Sc", "Ga", "Si", "Sc", "Sc", "Ga", "Si", "Si", "Si", "Si", "Si", "C", "C", "C", "C", "C", "Si", "Si", "Si", "Si", "Si", "C", "C", "C", "C", "C", "Si", "Si", "Si", "Si", "Si", "C", "C", "C", "C", "C", "Si", "Si", "Si", "Si", "Si", "C", "C", "C", "C", "C", "Si", "Si", "Si", "Si", "Si", "C", "C", "C", "C", "C", "Si", "Si", "Si", "Si", "Si", "C", "C", "C", "C", "C", "Si", "Si", "Si", "Si", "Si", "C", "C", "C", "C", "C", "Si", "Si", "Si", "Si", "Si", "C", "C", "C", "C", "C", "Si", "Si", "Si", "Si", "Si", "C", "C", "C", "C", "C", "Sc", "Sc", "Sc", "Ga", "Ga", "Ga", "Sc", "Sc", "Ga", "Ga", "Sc", "Sc", "Sc", "Sc", "Ga", "Ga", "Ga", "Ga", "Sc", "Sc"], "cartesian_positions_angstrom": [[-3.772, 4.482, -14.675], [1.03, 4.046, -14.615], [-2.06, 6.751, -14.613], [-0.664, 1.819, -14.517], [-0.175, 5.784, -12.818], [-2.026, 3.768, -12.738], [1.402, 0.814, -12.602], [3.063, 3.432, -12.391], [-3.044, 5.324, -10.476], [-0.016, 5.382, -10.461], [1.576, 2.701, -10.365], [4.547, 2.674, -10.356], [-1.517, 2.583, -10.34], [-4.621, 6.214, -9.843], [0.009, 3.575, -9.822], [-3.059, 3.544, -9.813], [-1.551, 6.231, -9.765], [3.07, 3.54, -9.623], [-3.07, 3.552, -7.893], [-4.613, 6.218, -7.894], [0.003, 3.565, -7.888], [-1.541, 6.217, -7.879], [3.072, 3.55, -7.787], [-4.611, 4.444, -7.28], [-1.538, 4.44, -7.269], [0.014, 1.788, -7.254], [1.526, 4.453, -7.242], [-3.08, 7.089, -7.243], [0.01, 1.783, -5.349], [-4.613, 4.444, -5.364], [-3.077, 7.095, -5.346], [1.531, 4.447, -5.345], [-1.538, 4.439, -5.36], [1.538, 0.886, -4.721], [-3.078, 3.558, -4.727], [-1.534, 6.215, -4.73], [3.077, 3.553, -4.73], [-0.002, 3.554, -4.722], [1.538, 0.888, -2.832], [-3.076, 3.552, -2.832], [-1.538, 6.215, -2.832], [3.076, 3.552, -2.832], [0.0, 3.552, -2.832], [-3.076, 5.327, -2.209], [-1.538, 2.664, -2.209], [0.0, 5.327, -2.209], [0.0, 0.0, -2.209], [1.538, 2.664, -2.209], [-3.076, 5.327, -0.315], [-1.538, 2.664, -0.315], [0.0, 5.327, -0.315], [0.0, 0.0, -0.315], [1.538, 2.664, -0.315], [1.538, 0.888, 0.315], [-3.076, 3.552, 0.315], [-1.538, 6.215, 0.315], [3.076, 3.552, 0.315], [0.0, 3.552, 0.315], [1.538, 0.888, 2.203], [-3.076, 3.552, 2.203], [-1.538, 6.215, 2.203], [3.076, 3.552, 2.203], [0.0, 3.552, 2.203], [0.0, 1.776, 2.826], [-4.614, 4.44, 2.826], [-3.076, 7.103, 2.826], [1.538, 4.44, 2.826], [-1.538, 4.44, 2.826], [-0.001, 1.776, 4.721], [-4.613, 4.438, 4.722], [-3.076, 7.103, 4.72], [1.537, 4.44, 4.72], [-1.537, 4.438, 4.72], [1.538, 0.888, 5.354], [-3.073, 3.551, 5.358], [-1.539, 6.213, 5.354], [3.073, 3.551, 5.353], [0.0, 3.551, 5.356], [1.536, 0.889, 7.236], [3.068, 3.549, 7.237], [-1.541, 6.207, 7.237], [0.005, 3.551, 7.242], [-3.068, 3.548, 7.244], [-1.544, 7.986, 7.843], [0.003, 5.33, 7.857], [-1.525, 2.657, 7.87], [-3.082, 5.32, 7.87], [1.533, 2.663, 7.874], [4.572, 2.659, 9.718], [0.031, 5.386, 9.748], [-3.126, 5.334, 9.765], [-1.468, 2.622, 9.771], [1.518, 2.641, 9.785], [1.48, 0.869, 10.401], [-1.552, 6.218, 10.403], [-3.026, 3.523, 10.429], [3.07, 3.513, 10.444], [0.021, 3.614, 10.447], [-1.619, 4.505, 11.857], [1.594, 4.311, 12.058], [-1.638, 7.589, 12.36], [1.923, 1.222, 12.49], [-0.278, 5.462, 14.092], [2.714, 2.947, 14.3], [-0.134, 2.462, 14.4], [-3.229, 5.104, 14.552], [-1.216, 4.322, 16.239], [1.797, 1.668, 16.268], [1.619, 4.721, 16.231], [-1.435, 7.338, 16.172], [-3.137, 5.248, 18.161], [-0.093, 2.58, 18.184], [-0.221, 5.631, 18.157], [2.847, 2.967, 18.163], [-1.239, 4.357, 20.115], [1.805, 1.666, 20.078], [1.645, 4.753, 20.098], [-1.389, 7.362, 20.076]]}, "structure_relaxed_in_r2scan": {"lattice_angstrom": [[4.614, 2.664, 0.0], [-6.152, 5.327, 0.0], [-4.157, 1.137, 36.593]], "species": ["Ga", "Sc", "Sc", "Ga", "Si", "Sc", "Sc", "Ga", "Si", "Si", "Si", "Si", "Si", "C", "C", "C", "C", "C", "Si", "Si", "Si", "Si", "Si", "C", "C", "C", "C", "C", "Si", "Si", "Si", "Si", "Si", "C", "C", "C", "C", "C", "Si", "Si", "Si", "Si", "Si", "C", "C", "C", "C", "C", "Si", "Si", "Si", "Si", "Si", "C", "C", "C", "C", "C", "Si", "Si", "Si", "Si", "Si", "C", "C", "C", "C", "C", "Si", "Si", "Si", "Si", "Si", "C", "C", "C", "C", "C", "Si", "Si", "Si", "Si", "Si", "C", "C", "C", "C", "C", "Si", "Si", "Si", "Si", "Si", "C", "C", "C", "C", "C", "Sc", "Sc", "Sc", "Ga", "Ga", "Ga", "Sc", "Sc", "Ga", "Ga", "Sc", "Sc", "Sc", "Sc", "Ga", "Ga", "Ga", "Ga", "Sc", "Sc"], "cartesian_positions_angstrom": [[-3.785, 4.491, -14.642], [1.015, 4.105, -14.658], [-2.091, 6.77, -14.594], [-0.665, 1.838, -14.519], [-0.178, 5.797, -12.796], [-2.02, 3.745, -12.75], [1.386, 0.829, -12.578], [2.974, 3.414, -12.464], [-3.038, 5.313, -10.474], [-0.012, 5.379, -10.441], [1.582, 2.703, -10.369], [4.543, 2.653, -10.382], [-1.514, 2.568, -10.36], [-4.619, 6.209, -9.85], [0.01, 3.568, -9.819], [-3.057, 3.534, -9.789], [-1.547, 6.222, -9.755], [3.08, 3.528, -9.618], [-3.066, 3.549, -7.887], [-4.612, 6.211, -7.905], [0.008, 3.56, -7.889], [-1.543, 6.216, -7.877], [3.076, 3.544, -7.791], [-4.61, 4.441, -7.27], [-1.532, 4.437, -7.26], [0.016, 1.783, -7.25], [1.532, 4.447, -7.232], [-3.081, 7.085, -7.234], [0.01, 1.78, -5.35], [-4.611, 4.442, -5.361], [-3.078, 7.092, -5.345], [1.532, 4.445, -5.344], [-1.535, 4.437, -5.358], [1.538, 0.885, -4.718], [-3.075, 3.556, -4.723], [-1.533, 6.214, -4.726], [3.078, 3.551, -4.727], [0.0, 3.552, -4.718], [1.538, 0.888, -2.832], [-3.076, 3.552, -2.832], [-1.538, 6.215, -2.832], [3.076, 3.552, -2.832], [0.0, 3.552, -2.832], [-3.076, 5.327, -2.209], [-1.538, 2.664, -2.209], [0.0, 5.327, -2.209], [0.0, 0.0, -2.209], [1.538, 2.664, -2.209], [-3.076, 5.327, -0.315], [-1.538, 2.664, -0.315], [0.0, 5.327, -0.315], [0.0, 0.0, -0.315], [1.538, 2.664, -0.315], [1.538, 0.888, 0.315], [-3.076, 3.552, 0.315], [-1.538, 6.215, 0.315], [3.076, 3.552, 0.315], [0.0, 3.552, 0.315], [1.538, 0.888, 2.203], [-3.076, 3.552, 2.203], [-1.538, 6.215, 2.203], [3.076, 3.552, 2.203], [0.0, 3.552, 2.203], [0.0, 1.776, 2.826], [-4.614, 4.44, 2.826], [-3.076, 7.103, 2.826], [1.538, 4.44, 2.826], [-1.538, 4.44, 2.826], [-0.001, 1.776, 4.722], [-4.614, 4.439, 4.723], [-3.077, 7.103, 4.721], [1.538, 4.44, 4.72], [-1.538, 4.44, 4.72], [1.537, 0.889, 5.354], [-3.073, 3.551, 5.354], [-1.54, 6.214, 5.354], [3.073, 3.552, 5.352], [0.0, 3.553, 5.352], [1.533, 0.89, 7.242], [3.07, 3.551, 7.241], [-1.542, 6.213, 7.242], [0.004, 3.553, 7.241], [-3.07, 3.551, 7.243], [-1.545, 7.99, 7.854], [0.004, 5.332, 7.855], [-1.526, 2.662, 7.865], [-3.082, 5.322, 7.869], [1.532, 2.666, 7.874], [4.575, 2.668, 9.737], [0.023, 5.376, 9.745], [-3.129, 5.34, 9.767], [-1.487, 2.627, 9.765], [1.518, 2.641, 9.783], [1.488, 0.877, 10.409], [-1.549, 6.215, 10.396], [-3.035, 3.519, 10.424], [3.063, 3.527, 10.44], [0.005, 3.605, 10.448], [-1.642, 4.51, 11.845], [1.57, 4.288, 12.055], [-1.605, 7.549, 12.4], [1.922, 1.229, 12.507], [-0.288, 5.434, 14.086], [2.742, 2.937, 14.301], [-0.112, 2.468, 14.413], [-3.235, 5.146, 14.558], [-1.225, 4.335, 16.245], [1.777, 1.689, 16.285], [1.633, 4.738, 16.169], [-1.435, 7.336, 16.178], [-3.152, 5.238, 18.182], [-0.122, 2.573, 18.181], [-0.193, 5.627, 18.151], [2.848, 2.969, 18.162], [-1.227, 4.365, 20.096], [1.795, 1.692, 20.064], [1.656, 4.77, 20.137], [-1.385, 7.361, 20.083]]}}, {"contact_face": "(111)", "contact_strains_percent": [2.1, -4.9], "area_angstrom2": 57.4, "formula": "C63Ga17Sc22Si63", "electron_barrier_eV": 1.21, "hole_barrier_eV": 1.92, "interface_energy_J_per_m2": 1.3, "rough_electron_barrier_at_the_opposite_face_eV": 1.16, "k_mesh": [6, 4, 1], "largest_force_eV_per_angstrom": 0.098, "relaxation_settled": true, "thickest_mixed_layer_angstrom": 0.0, "contact_atoms": 39, "contact_atoms_over_3.6_angstrom_from_the_semiconductors": 24, "structure_from_the_learned_potential": {"lattice_angstrom": [[4.614, 2.664, 0.0], [-7.689, 7.991, 0.0], [-1.451, 2.479, 35.757]], "species": ["Sc", "Sc", "Ga", "Ga", "Ga", "Ga", "Sc", "Sc", "Sc", "Sc", "Sc", "Si", "Si", "Si", "Si", "Si", "Si", "Si", "C", "C", "C", "C", "C", "C", "C", "Si", "Si", "Si", "Si", "Si", "Si", "Si", "C", "C", "C", "C", "C", "C", "C", "Si", "Si", "Si", "Si", "Si", "Si", "Si", "C", "C", "C", "C", "C", "C", "C", "Si", "Si", "Si", "Si", "Si", "Si", "Si", "C", "C", "C", "C", "C", "C", "C", "Si", "Si", "Si", "Si", "Si", "Si", "Si", "C", "C", "C", "C", "C", "C", "C", "Si", "Si", "Si", "Si", "Si", "Si", "Si", "C", "C", "C", "C", "C", "C", "C", "Si", "Si", "Si", "Si", "Si", "Si", "Si", "C", "C", "C", "C", "C", "C", "C", "Si", "Si", "Si", "Si", "Si", "Si", "Si", "C", "C", "C", "C", "C", "C", "C", "Si", "Si", "Si", "Si", "Si", "Si", "Si", "C", "C", "C", "C", "C", "C", "C", "Sc", "Sc", "Sc", "Sc", "Ga", "Sc", "Ga", "Ga", "Ga", "Ga", "Sc", "Sc", "Sc", "Sc", "Ga", "Ga", "Ga", "Ga", "Sc", "Sc", "Sc", "Sc", "Ga", "Ga", "Ga", "Ga", "Sc", "Sc"], "cartesian_positions_angstrom": [[-2.202, 8.996, -15.238], [1.468, 4.952, -15.162], [-1.185, 4.175, -14.761], [-4.834, 8.155, -14.734], [-2.986, 3.715, -12.714], [1.327, 0.867, -12.722], [-1.404, 6.227, -12.666], [3.055, 3.546, -12.627], [-4.646, 6.294, -12.519], [0.056, 3.532, -12.432], [-3.196, 8.89, -12.407], [-1.543, 7.973, -10.415], [-3.059, 5.294, -10.407], [-1.564, 2.68, -10.386], [0.022, 5.349, -10.383], [1.569, 2.639, -10.368], [0.028, 0.054, -10.371], [-4.665, 8.005, -10.36], [-4.612, 6.2, -9.812], [-3.081, 8.897, -9.813], [0.008, 3.552, -9.796], [-1.541, 6.205, -9.791], [3.085, 3.568, -9.772], [-3.074, 3.555, -9.719], [1.538, 0.902, -9.688], [-3.076, 8.885, -7.889], [-4.612, 6.211, -7.888], [0.002, 3.554, -7.88], [-1.537, 6.213, -7.877], [3.079, 3.558, -7.861], [-3.074, 3.553, -7.846], [1.537, 0.894, -7.826], [-3.078, 7.106, -7.279], [-6.149, 7.095, -7.263], [-0.005, 7.107, -7.261], [-1.532, 4.444, -7.257], [1.537, 4.436, -7.254], [-4.604, 9.773, -7.253], [-0.005, 1.786, -7.246], [-0.002, 1.782, -5.346], [-6.151, 7.1, -5.355], [-4.608, 9.771, -5.349], [-0.003, 7.107, -5.354], [-3.078, 7.106, -5.362], [1.537, 4.439, -5.35], [-1.535, 4.444, -5.352], [1.54, 0.888, -4.729], [-4.613, 6.218, -4.728], [-3.074, 8.878, -4.726], [-3.076, 3.554, -4.729], [-1.54, 6.22, -4.729], [3.076, 3.554, -4.722], [-0.0, 3.555, -4.722], [1.538, 0.888, -2.832], [-4.614, 6.215, -2.832], [-3.076, 8.879, -2.832], [-3.076, 3.552, -2.832], [-1.538, 6.215, -2.832], [3.076, 3.552, -2.832], [0.0, 3.552, -2.832], [-4.614, 7.991, -2.209], [-3.076, 5.327, -2.209], [-1.538, 7.991, -2.209], [-1.538, 2.664, -2.209], [0.0, 5.327, -2.209], [0.0, 0.0, -2.209], [1.538, 2.664, -2.209], [-4.614, 7.991, -0.315], [-3.076, 5.327, -0.315], [-1.538, 7.991, -0.315], [-1.538, 2.664, -0.315], [0.0, 5.327, -0.315], [0.0, 0.0, -0.315], [1.538, 2.664, -0.315], [1.538, 0.888, 0.315], [-4.614, 6.215, 0.315], [-3.076, 8.879, 0.315], [-3.076, 3.552, 0.315], [-1.538, 6.215, 0.315], [3.076, 3.552, 0.315], [0.0, 3.552, 0.315], [1.538, 0.888, 2.203], [-4.614, 6.215, 2.203], [-3.076, 8.879, 2.203], [-3.076, 3.552, 2.203], [-1.538, 6.215, 2.203], [3.076, 3.552, 2.203], [0.0, 3.552, 2.203], [0.0, 1.776, 2.826], [-6.152, 7.103, 2.826], [-4.614, 9.767, 2.826], [0.0, 7.103, 2.826], [-3.076, 7.103, 2.826], [1.538, 4.44, 2.826], [-1.538, 4.44, 2.826], [0.0, 1.777, 4.722], [-6.153, 7.104, 4.718], [-4.613, 9.77, 4.72], [0.002, 7.102, 4.718], [-3.076, 7.103, 4.718], [1.535, 4.436, 4.722], [-1.538, 4.434, 4.721], [1.541, 0.89, 5.355], [-4.617, 6.216, 5.35], [-3.077, 8.88, 5.354], [-3.077, 3.544, 5.358], [-1.536, 6.213, 5.346], [3.076, 3.555, 5.359], [-0.001, 3.548, 5.366], [-4.626, 6.21, 7.228], [-1.536, 6.21, 7.222], [-3.075, 8.877, 7.235], [1.549, 0.89, 7.233], [-3.081, 3.531, 7.242], [3.079, 3.565, 7.241], [-0.004, 3.549, 7.255], [-3.081, 5.317, 7.822], [-1.547, 7.98, 7.858], [0.004, 0.014, 7.851], [-0.012, 5.32, 7.883], [-4.612, 7.987, 7.864], [1.553, 2.66, 7.868], [-1.538, 2.664, 7.9], [-3.105, 5.3, 9.678], [-1.565, 7.947, 9.758], [0.039, 0.023, 9.726], [1.552, 2.691, 9.751], [-4.55, 7.942, 9.757], [-0.049, 5.32, 9.795], [-1.549, 2.727, 9.819], [-1.612, 6.182, 10.421], [-4.63, 6.17, 10.38], [-3.053, 8.921, 10.391], [-3.129, 3.555, 10.432], [0.044, 3.541, 10.442], [-6.118, 8.863, 10.454], [3.087, 3.586, 10.482], [-4.577, 9.743, 11.913], [-0.022, 1.764, 12.092], [-6.082, 6.928, 12.05], [-3.543, 5.122, 12.198], [-1.273, 6.472, 12.582], [1.326, 4.576, 12.176], [-1.377, 3.769, 13.401], [-3.583, 7.636, 13.462], [-7.688, 7.578, 14.31], [-3.772, 3.683, 14.636], [-1.971, 5.745, 15.204], [1.935, 1.475, 14.918], [-1.513, 1.883, 15.422], [-5.257, 6.118, 15.339], [-3.272, 8.071, 15.862], [0.398, 3.913, 15.374], [-5.134, 8.405, 17.44], [-1.24, 4.362, 17.459], [-3.884, 3.571, 17.482], [-7.737, 7.627, 17.485], [1.164, 2.827, 18.11], [-2.63, 6.767, 18.224], [-5.261, 6.019, 18.227], [-1.479, 2.049, 18.246], [-2.317, 9.096, 20.144], [1.566, 5.053, 20.29], [-1.086, 4.276, 20.367], [-4.923, 8.293, 20.232]]}, "structure_relaxed_in_r2scan": {"lattice_angstrom": [[4.614, 2.664, 0.0], [-7.689, 7.991, 0.0], [-1.403, 2.606, 35.795]], "species": ["Sc", "Sc", "Ga", "Ga", "Ga", "Ga", "Sc", "Sc", "Sc", "Sc", "Sc", "Si", "Si", "Si", "Si", "Si", "Si", "Si", "C", "C", "C", "C", "C", "C", "C", "Si", "Si", "Si", "Si", "Si", "Si", "Si", "C", "C", "C", "C", "C", "C", "C", "Si", "Si", "Si", "Si", "Si", "Si", "Si", "C", "C", "C", "C", "C", "C", "C", "Si", "Si", "Si", "Si", "Si", "Si", "Si", "C", "C", "C", "C", "C", "C", "C", "Si", "Si", "Si", "Si", "Si", "Si", "Si", "C", "C", "C", "C", "C", "C", "C", "Si", "Si", "Si", "Si", "Si", "Si", "Si", "C", "C", "C", "C", "C", "C", "C", "Si", "Si", "Si", "Si", "Si", "Si", "Si", "C", "C", "C", "C", "C", "C", "C", "Si", "Si", "Si", "Si", "Si", "Si", "Si", "C", "C", "C", "C", "C", "C", "C", "Si", "Si", "Si", "Si", "Si", "Si", "Si", "C", "C", "C", "C", "C", "C", "C", "Sc", "Sc", "Sc", "Sc", "Ga", "Sc", "Ga", "Ga", "Ga", "Ga", "Sc", "Sc", "Sc", "Sc", "Ga", "Ga", "Ga", "Ga", "Sc", "Sc", "Sc", "Sc", "Ga", "Ga", "Ga", "Ga", "Sc", "Sc"], "cartesian_positions_angstrom": [[-2.225, 8.932, -15.283], [1.42, 4.895, -15.21], [-1.206, 4.092, -14.792], [-4.87, 8.107, -14.751], [-2.972, 3.703, -12.815], [1.32, 0.878, -12.799], [-1.385, 6.246, -12.796], [3.052, 3.532, -12.682], [-4.63, 6.332, -12.499], [0.064, 3.54, -12.429], [-3.178, 8.89, -12.406], [-1.546, 7.955, -10.407], [-3.037, 5.316, -10.427], [-1.571, 2.675, -10.399], [0.003, 5.374, -10.397], [1.588, 2.646, -10.384], [0.013, 0.06, -10.387], [-4.661, 8.0, -10.368], [-4.614, 6.2, -9.797], [-3.081, 8.899, -9.809], [0.01, 3.559, -9.81], [-1.537, 6.211, -9.734], [3.086, 3.574, -9.74], [-3.076, 3.566, -9.725], [1.536, 0.904, -9.696], [-3.075, 8.889, -7.891], [-4.611, 6.212, -7.888], [0.003, 3.558, -7.892], [-1.536, 6.217, -7.856], [3.08, 3.564, -7.854], [-3.074, 3.557, -7.856], [1.538, 0.898, -7.837], [-3.079, 7.111, -7.264], [-6.149, 7.101, -7.256], [0.0, 7.11, -7.243], [-1.531, 4.441, -7.247], [1.535, 4.441, -7.248], [-4.604, 9.776, -7.245], [-0.0, 1.791, -7.239], [-0.001, 1.784, -5.346], [-6.15, 7.101, -5.355], [-4.608, 9.77, -5.349], [0.0, 7.108, -5.35], [-3.078, 7.108, -5.358], [1.535, 4.44, -5.351], [-1.534, 4.441, -5.351], [1.54, 0.89, -4.726], [-4.613, 6.218, -4.723], [-3.074, 8.88, -4.722], [-3.074, 3.554, -4.724], [-1.54, 6.219, -4.726], [3.076, 3.555, -4.721], [0.001, 3.555, -4.716], [1.538, 0.888, -2.832], [-4.614, 6.215, -2.832], [-3.076, 8.879, -2.832], [-3.076, 3.552, -2.832], [-1.538, 6.215, -2.832], [3.076, 3.552, -2.832], [0.0, 3.552, -2.832], [-4.614, 7.991, -2.209], [-3.076, 5.327, -2.209], [-1.538, 7.991, -2.209], [-1.538, 2.664, -2.209], [0.0, 5.327, -2.209], [0.0, 0.0, -2.209], [1.538, 2.664, -2.209], [-4.614, 7.991, -0.315], [-3.076, 5.327, -0.315], [-1.538, 7.991, -0.315], [-1.538, 2.664, -0.315], [0.0, 5.327, -0.315], [0.0, 0.0, -0.315], [1.538, 2.664, -0.315], [1.538, 0.888, 0.315], [-4.614, 6.215, 0.315], [-3.076, 8.879, 0.315], [-3.076, 3.552, 0.315], [-1.538, 6.215, 0.315], [3.076, 3.552, 0.315], [0.0, 3.552, 0.315], [1.538, 0.888, 2.203], [-4.614, 6.215, 2.203], [-3.076, 8.879, 2.203], [-3.076, 3.552, 2.203], [-1.538, 6.215, 2.203], [3.076, 3.552, 2.203], [0.0, 3.552, 2.203], [0.0, 1.776, 2.826], [-6.152, 7.103, 2.826], [-4.614, 9.767, 2.826], [0.0, 7.103, 2.826], [-3.076, 7.103, 2.826], [1.538, 4.44, 2.826], [-1.538, 4.44, 2.826], [-0.0, 1.774, 4.722], [-6.152, 7.102, 4.718], [-4.614, 9.767, 4.72], [0.002, 7.098, 4.718], [-3.076, 7.102, 4.719], [1.537, 4.433, 4.721], [-1.538, 4.432, 4.721], [1.539, 0.886, 5.352], [-4.615, 6.213, 5.346], [-3.077, 8.88, 5.352], [-3.076, 3.541, 5.354], [-1.537, 6.209, 5.343], [3.076, 3.552, 5.357], [0.0, 3.545, 5.363], [-4.624, 6.205, 7.229], [-1.537, 6.204, 7.225], [-3.076, 8.876, 7.24], [1.547, 0.886, 7.237], [-3.079, 3.53, 7.244], [3.082, 3.558, 7.247], [-0.002, 3.544, 7.258], [-3.081, 5.312, 7.826], [-1.546, 7.975, 7.848], [0.005, 0.011, 7.859], [-0.009, 5.316, 7.874], [-4.613, 7.983, 7.858], [1.555, 2.655, 7.868], [-1.538, 2.66, 7.897], [-3.104, 5.294, 9.687], [-1.562, 7.941, 9.746], [0.033, 0.011, 9.748], [1.551, 2.679, 9.756], [-4.562, 7.938, 9.751], [-0.042, 5.313, 9.787], [-1.547, 2.706, 9.821], [-1.6, 6.177, 10.404], [-4.634, 6.169, 10.374], [-3.062, 8.9, 10.37], [-3.121, 3.547, 10.436], [0.042, 3.526, 10.431], [-6.117, 8.858, 10.449], [3.08, 3.572, 10.475], [-4.56, 9.733, 11.914], [-0.004, 1.725, 12.129], [-6.114, 6.906, 12.056], [-3.506, 5.176, 12.23], [-1.216, 6.477, 12.531], [1.294, 4.577, 12.184], [-1.35, 3.774, 13.412], [-3.616, 7.651, 13.508], [-7.664, 7.615, 14.35], [-3.738, 3.715, 14.65], [-1.937, 5.782, 15.161], [1.964, 1.523, 14.951], [-1.515, 1.904, 15.451], [-5.216, 6.166, 15.397], [-3.232, 8.094, 15.894], [0.421, 3.938, 15.392], [-5.115, 8.439, 17.449], [-1.255, 4.369, 17.418], [-3.92, 3.598, 17.514], [-7.722, 7.683, 17.483], [1.175, 2.83, 18.144], [-2.645, 6.755, 18.227], [-5.304, 6.062, 18.248], [-1.474, 2.066, 18.245], [-2.393, 9.119, 20.076], [1.533, 5.119, 20.25], [-1.106, 4.337, 20.332], [-4.976, 8.301, 20.264]]}}, {"contact_face": "(111)", "contact_strains_percent": [0.2, -3.1], "area_angstrom2": 57.4, "formula": "C63Ga18Sc20Si64", "electron_barrier_eV": 1.29, "hole_barrier_eV": 1.85, "interface_energy_J_per_m2": 1.34, "rough_electron_barrier_at_the_opposite_face_eV": 1.1, "k_mesh": [6, 4, 1], "largest_force_eV_per_angstrom": 0.102, "relaxation_settled": true, "thickest_mixed_layer_angstrom": 0.1, "contact_atoms": 38, "contact_atoms_over_3.6_angstrom_from_the_semiconductors": 23, "structure_from_the_learned_potential": {"lattice_angstrom": [[4.614, 2.664, 0.0], [-7.689, 7.991, 0.0], [-0.817, 3.943, 35.733]], "species": ["Sc", "Sc", "Ga", "Ga", "Sc", "Ga", "Ga", "Sc", "Sc", "Si", "Sc", "Ga", "Si", "Si", "Si", "Si", "Si", "Si", "Si", "C", "C", "C", "C", "C", "C", "C", "Si", "Si", "Si", "Si", "Si", "Si", "Si", "C", "C", "C", "C", "C", "C", "C", "Si", "Si", "Si", "Si", "Si", "Si", "Si", "C", "C", "C", "C", "C", "C", "C", "Si", "Si", "Si", "Si", "Si", "Si", "Si", "C", "C", "C", "C", "C", "C", "C", "Si", "Si", "Si", "Si", "Si", "Si", "Si", "C", "C", "C", "C", "C", "C", "C", "Si", "Si", "Si", "Si", "Si", "Si", "Si", "C", "C", "C", "C", "C", "C", "C", "Si", "Si", "Si", "Si", "Si", "Si", "Si", "C", "C", "C", "C", "C", "C", "C", "Si", "Si", "Si", "Si", "Si", "Si", "Si", "C", "C", "C", "C", "C", "C", "C", "Si", "Si", "Si", "Si", "Si", "Si", "Si", "C", "C", "C", "C", "C", "C", "C", "Sc", "Sc", "Sc", "Sc", "Ga", "Ga", "Ga", "Ga", "Ga", "Sc", "Sc", "Sc", "Sc", "Ga", "Ga", "Ga", "Ga", "Sc", "Sc", "Sc", "Sc", "Ga", "Ga", "Ga", "Ga", "Sc", "Sc"], "cartesian_positions_angstrom": [[-5.114, 8.902, -15.266], [1.018, 6.242, -15.178], [-4.973, 6.028, -15.121], [1.313, 3.446, -15.01], [-2.41, 9.73, -13.245], [-1.234, 7.17, -13.162], [0.635, 1.901, -13.005], [-0.865, 4.311, -13.005], [-3.843, 6.378, -12.674], [-4.856, 8.828, -12.618], [2.748, 3.683, -12.547], [1.136, 6.205, -12.385], [-3.073, 10.652, -10.497], [-1.522, 7.966, -10.496], [1.452, 2.611, -10.403], [-1.57, 2.724, -10.382], [-4.63, 8.06, -10.382], [-3.009, 5.245, -10.345], [0.05, 5.334, -10.308], [-4.582, 6.221, -9.892], [3.038, 3.544, -9.884], [-3.045, 8.885, -9.805], [-1.506, 6.22, -9.765], [-0.019, 3.552, -9.735], [1.497, 0.876, -9.739], [-3.06, 3.543, -9.615], [3.062, 3.548, -7.919], [-3.06, 8.883, -7.901], [-4.604, 6.22, -7.915], [-6.164, 8.878, -7.866], [-1.53, 6.228, -7.858], [-0.007, 3.555, -7.842], [-3.07, 3.553, -7.779], [-4.61, 9.768, -7.288], [-3.078, 7.11, -7.279], [-6.14, 7.098, -7.276], [-0.02, 1.77, -7.267], [-0.005, 7.126, -7.244], [1.542, 4.424, -7.238], [-1.528, 4.458, -7.222], [-0.007, 1.772, -5.356], [-6.147, 7.102, -5.364], [-4.61, 9.77, -5.37], [-0.004, 7.116, -5.343], [-3.08, 7.108, -5.363], [1.543, 4.43, -5.341], [-1.533, 4.448, -5.333], [1.54, 0.889, -4.737], [-4.612, 6.223, -4.723], [-3.074, 8.882, -4.735], [-3.078, 3.552, -4.725], [-1.542, 6.225, -4.722], [3.078, 3.546, -4.721], [0.001, 3.547, -4.72], [1.538, 0.888, -2.832], [-4.614, 6.215, -2.832], [-3.076, 8.879, -2.832], [-3.076, 3.552, -2.832], [-1.538, 6.215, -2.832], [3.076, 3.552, -2.832], [0.0, 3.552, -2.832], [-4.614, 7.991, -2.209], [-3.076, 5.327, -2.209], [-1.538, 7.991, -2.209], [-1.538, 2.664, -2.209], [0.0, 5.327, -2.209], [0.0, 0.0, -2.209], [1.538, 2.664, -2.209], [-4.614, 7.991, -0.315], [-3.076, 5.327, -0.315], [-1.538, 7.991, -0.315], [-1.538, 2.664, -0.315], [0.0, 5.327, -0.315], [0.0, 0.0, -0.315], [1.538, 2.664, -0.315], [1.538, 0.888, 0.315], [-4.614, 6.215, 0.315], [-3.076, 8.879, 0.315], [-3.076, 3.552, 0.315], [-1.538, 6.215, 0.315], [3.076, 3.552, 0.315], [0.0, 3.552, 0.315], [1.538, 0.888, 2.203], [-4.614, 6.215, 2.203], [-3.076, 8.879, 2.203], [-3.076, 3.552, 2.203], [-1.538, 6.215, 2.203], [3.076, 3.552, 2.203], [0.0, 3.552, 2.203], [0.0, 1.776, 2.826], [-6.152, 7.103, 2.826], [-4.614, 9.767, 2.826], [0.0, 7.103, 2.826], [-3.076, 7.103, 2.826], [1.538, 4.44, 2.826], [-1.538, 4.44, 2.826], [-0.001, 1.779, 4.717], [-6.147, 7.103, 4.717], [-4.613, 9.768, 4.716], [-0.002, 7.099, 4.723], [-3.074, 7.099, 4.722], [1.537, 4.441, 4.722], [-1.54, 4.44, 4.724], [1.536, 0.889, 5.346], [-4.612, 6.208, 5.357], [-3.072, 8.878, 5.343], [-3.078, 3.554, 5.362], [-1.54, 6.212, 5.369], [3.077, 3.552, 5.35], [-0.002, 3.554, 5.357], [-3.067, 8.879, 7.218], [1.526, 0.89, 7.225], [3.075, 3.548, 7.232], [-4.612, 6.197, 7.241], [-0.0, 3.554, 7.242], [-3.077, 3.556, 7.25], [-1.54, 6.21, 7.262], [-4.612, 7.986, 7.813], [-1.541, 2.663, 7.858], [1.536, 2.663, 7.855], [-3.078, 10.645, 7.857], [-1.542, 7.987, 7.878], [0.006, 5.328, 7.885], [-3.075, 5.326, 7.916], [-4.639, 7.981, 9.662], [-1.529, 2.65, 9.745], [1.56, 2.673, 9.748], [-3.068, 10.617, 9.761], [-1.572, 7.994, 9.78], [0.048, 5.333, 9.78], [-3.096, 5.394, 9.84], [-6.147, 8.869, 10.369], [3.112, 3.558, 10.377], [-0.006, 3.526, 10.41], [-3.125, 8.848, 10.43], [-4.66, 6.249, 10.452], [-3.039, 3.565, 10.464], [-1.498, 6.228, 10.476], [-1.419, 4.49, 11.986], [0.323, 1.822, 12.123], [-4.828, 7.985, 12.184], [-0.532, 7.499, 12.318], [2.699, 3.085, 12.356], [-2.627, 9.452, 12.544], [1.182, 5.427, 12.58], [-3.144, 7.469, 14.233], [-1.502, 2.344, 14.206], [3.271, 2.079, 14.72], [-2.938, 4.717, 14.803], [0.447, 4.211, 15.03], [-5.737, 6.833, 15.133], [0.705, 1.383, 15.21], [-0.949, 6.686, 15.174], [-3.183, 10.477, 17.099], [-1.645, 5.179, 17.14], [-2.972, 7.668, 17.241], [-1.443, 2.347, 17.112], [1.827, 1.868, 17.814], [-4.318, 4.524, 17.88], [-5.592, 7.032, 17.992], [0.575, 4.387, 17.907], [-1.767, 8.167, 19.859], [-0.265, 2.843, 19.69], [-1.486, 5.377, 20.008], [-3.127, 10.651, 19.952]]}, "structure_relaxed_in_r2scan": {"lattice_angstrom": [[4.614, 2.664, 0.0], [-7.689, 7.991, 0.0], [-0.749, 3.882, 35.681]], "species": ["Sc", "Sc", "Ga", "Ga", "Sc", "Ga", "Ga", "Sc", "Sc", "Si", "Sc", "Ga", "Si", "Si", "Si", "Si", "Si", "Si", "Si", "C", "C", "C", "C", "C", "C", "C", "Si", "Si", "Si", "Si", "Si", "Si", "Si", "C", "C", "C", "C", "C", "C", "C", "Si", "Si", "Si", "Si", "Si", "Si", "Si", "C", "C", "C", "C", "C", "C", "C", "Si", "Si", "Si", "Si", "Si", "Si", "Si", "C", "C", "C", "C", "C", "C", "C", "Si", "Si", "Si", "Si", "Si", "Si", "Si", "C", "C", "C", "C", "C", "C", "C", "Si", "Si", "Si", "Si", "Si", "Si", "Si", "C", "C", "C", "C", "C", "C", "C", "Si", "Si", "Si", "Si", "Si", "Si", "Si", "C", "C", "C", "C", "C", "C", "C", "Si", "Si", "Si", "Si", "Si", "Si", "Si", "C", "C", "C", "C", "C", "C", "C", "Si", "Si", "Si", "Si", "Si", "Si", "Si", "C", "C", "C", "C", "C", "C", "C", "Sc", "Sc", "Sc", "Sc", "Ga", "Ga", "Ga", "Ga", "Ga", "Sc", "Sc", "Sc", "Sc", "Ga", "Ga", "Ga", "Ga", "Sc", "Sc", "Sc", "Sc", "Ga", "Ga", "Ga", "Ga", "Sc", "Sc"], "cartesian_positions_angstrom": [[-5.168, 8.893, -15.234], [0.992, 6.26, -15.237], [-5.06, 5.994, -15.077], [1.262, 3.458, -14.97], [-2.463, 9.722, -13.24], [-1.342, 7.111, -13.11], [0.594, 1.894, -13.032], [-0.982, 4.259, -13.017], [-3.962, 6.348, -12.638], [-4.894, 8.834, -12.62], [2.713, 3.679, -12.492], [1.015, 6.176, -12.485], [-3.067, 10.641, -10.5], [-1.518, 7.972, -10.494], [1.458, 2.606, -10.373], [-1.537, 2.743, -10.401], [-4.631, 8.059, -10.377], [-2.99, 5.243, -10.37], [0.062, 5.318, -10.341], [-4.578, 6.221, -9.879], [3.049, 3.552, -9.882], [-3.049, 8.874, -9.794], [-1.492, 6.218, -9.765], [0.004, 3.549, -9.704], [1.502, 0.871, -9.723], [-3.048, 3.54, -9.631], [3.066, 3.551, -7.922], [-3.054, 8.88, -7.898], [-4.594, 6.216, -7.913], [-6.162, 8.874, -7.86], [-1.52, 6.224, -7.869], [0.001, 3.552, -7.834], [-3.06, 3.55, -7.798], [-4.606, 9.769, -7.282], [-3.068, 7.106, -7.27], [-6.133, 7.095, -7.265], [-0.014, 1.766, -7.253], [0.008, 7.119, -7.242], [1.549, 4.427, -7.229], [-1.524, 4.454, -7.217], [-0.006, 1.77, -5.353], [-6.144, 7.098, -5.362], [-4.608, 9.77, -5.369], [0.001, 7.114, -5.347], [-3.075, 7.105, -5.362], [1.547, 4.431, -5.341], [-1.529, 4.448, -5.335], [1.542, 0.887, -4.734], [-4.609, 6.22, -4.721], [-3.073, 8.88, -4.732], [-3.073, 3.552, -4.722], [-1.536, 6.223, -4.719], [3.08, 3.546, -4.717], [0.004, 3.547, -4.718], [1.538, 0.888, -2.832], [-4.614, 6.215, -2.832], [-3.076, 8.879, -2.832], [-3.076, 3.552, -2.832], [-1.538, 6.215, -2.832], [3.076, 3.552, -2.832], [0.0, 3.552, -2.832], [-4.614, 7.991, -2.209], [-3.076, 5.327, -2.209], [-1.538, 7.991, -2.209], [-1.538, 2.664, -2.209], [0.0, 5.327, -2.209], [0.0, 0.0, -2.209], [1.538, 2.664, -2.209], [-4.614, 7.991, -0.315], [-3.076, 5.327, -0.315], [-1.538, 7.991, -0.315], [-1.538, 2.664, -0.315], [0.0, 5.327, -0.315], [0.0, 0.0, -0.315], [1.538, 2.664, -0.315], [1.538, 0.888, 0.315], [-4.614, 6.215, 0.315], [-3.076, 8.879, 0.315], [-3.076, 3.552, 0.315], [-1.538, 6.215, 0.315], [3.076, 3.552, 0.315], [0.0, 3.552, 0.315], [1.538, 0.888, 2.203], [-4.614, 6.215, 2.203], [-3.076, 8.879, 2.203], [-3.076, 3.552, 2.203], [-1.538, 6.215, 2.203], [3.076, 3.552, 2.203], [0.0, 3.552, 2.203], [0.0, 1.776, 2.826], [-6.152, 7.103, 2.826], [-4.614, 9.767, 2.826], [0.0, 7.103, 2.826], [-3.076, 7.103, 2.826], [1.538, 4.44, 2.826], [-1.538, 4.44, 2.826], [-0.002, 1.781, 4.719], [-6.15, 7.105, 4.719], [-4.614, 9.77, 4.718], [-0.004, 7.102, 4.724], [-3.074, 7.101, 4.723], [1.535, 4.445, 4.724], [-1.541, 4.442, 4.725], [1.535, 0.892, 5.345], [-4.613, 6.212, 5.356], [-3.074, 8.88, 5.343], [-3.08, 3.559, 5.36], [-1.54, 6.215, 5.367], [3.074, 3.554, 5.347], [-0.003, 3.557, 5.355], [-3.069, 8.887, 7.223], [1.524, 0.896, 7.229], [3.072, 3.555, 7.233], [-4.613, 6.206, 7.246], [-0.005, 3.56, 7.247], [-3.078, 3.561, 7.254], [-1.539, 6.218, 7.266], [-4.614, 7.997, 7.816], [-1.547, 2.666, 7.856], [1.533, 2.671, 7.854], [-3.082, 10.654, 7.854], [-1.544, 7.997, 7.876], [0.004, 5.333, 7.885], [-3.075, 5.333, 7.909], [-4.63, 7.998, 9.668], [-1.534, 2.666, 9.749], [1.559, 2.686, 9.747], [-3.071, 10.633, 9.76], [-1.571, 8.013, 9.783], [0.041, 5.345, 9.787], [-3.095, 5.406, 9.835], [-6.152, 8.883, 10.368], [3.1, 3.569, 10.376], [-0.021, 3.537, 10.406], [-3.116, 8.872, 10.429], [-4.652, 6.269, 10.44], [-3.048, 3.573, 10.466], [-1.497, 6.246, 10.469], [-1.446, 4.567, 11.994], [0.322, 1.872, 12.1], [-4.844, 8.055, 12.189], [-0.463, 7.566, 12.313], [2.693, 3.129, 12.368], [-2.607, 9.457, 12.559], [1.181, 5.449, 12.56], [-3.129, 7.434, 14.18], [-1.466, 2.356, 14.18], [3.285, 2.06, 14.718], [-2.932, 4.665, 14.794], [0.465, 4.228, 15.017], [-5.72, 6.832, 15.122], [0.731, 1.374, 15.191], [-0.943, 6.683, 15.157], [-3.177, 10.467, 17.08], [-1.634, 5.146, 17.107], [-2.98, 7.643, 17.197], [-1.474, 2.312, 17.082], [1.864, 1.809, 17.794], [-4.302, 4.477, 17.868], [-5.59, 6.99, 17.965], [0.577, 4.335, 17.9], [-1.749, 8.092, 19.802], [-0.264, 2.735, 19.63], [-1.471, 5.288, 19.971], [-3.134, 10.557, 19.936]]}}, {"contact_face": "(001)", "contact_strains_percent": [4.7, 1.3], "area_angstrom2": 65.5, "formula": "C72Ga21Sc23Si75", "electron_barrier_eV": 1.35, "hole_barrier_eV": 1.78, "interface_energy_J_per_m2": 1.31, "rough_electron_barrier_at_the_opposite_face_eV": 1.41, "k_mesh": [4, 4, 1], "largest_force_eV_per_angstrom": 0.062, "relaxation_settled": true, "thickest_mixed_layer_angstrom": 1.4, "contact_atoms": 44, "contact_atoms_over_3.6_angstrom_from_the_semiconductors": 26, "structure_from_the_learned_potential": {"lattice_angstrom": [[6.152, 5.327, 0.0], [-6.152, 5.327, 0.0], [-1.619, -1.01, 37.548]], "species": ["Sc", "Sc", "Sc", "Ga", "Ga", "Ga", "Sc", "Ga", "Ga", "Ga", "Sc", "Sc", "Si", "Si", "Si", "Si", "Si", "Si", "Si", "Si", "Si", "Si", "C", "C", "C", "C", "C", "C", "C", "C", "Si", "Si", "Si", "Si", "Si", "Si", "Si", "Si", "C", "C", "C", "C", "C", "C", "C", "C", "Si", "Si", "Si", "Si", "Si", "Si", "Si", "Si", "C", "C", "C", "C", "C", "C", "C", "C", "Si", "Si", "Si", "Si", "Si", "Si", "Si", "Si", "C", "C", "C", "C", "C", "C", "C", "C", "Si", "Si", "Si", "Si", "Si", "Si", "Si", "Si", "C", "C", "C", "C", "C", "C", "C", "C", "Si", "Si", "Si", "Si", "Si", "Si", "Si", "Si", "C", "C", "C", "C", "C", "C", "C", "C", "Si", "Si", "Si", "Si", "Si", "Si", "Si", "Si", "C", "C", "C", "C", "C", "C", "C", "C", "Si", "Si", "Si", "Si", "Si", "Si", "Si", "Si", "C", "C", "C", "C", "C", "C", "C", "C", "Si", "Si", "Si", "Si", "Si", "Si", "Si", "Si", "C", "C", "C", "C", "C", "C", "C", "C", "Sc", "Sc", "Sc", "Sc", "Sc", "Si", "Ga", "Ga", "Ga", "Ga", "Ga", "Ga", "Sc", "Sc", "Sc", "Ga", "Ga", "Ga", "Sc", "Sc", "Sc", "Ga", "Ga", "Ga", "Sc", "Sc", "Sc", "Ga", "Ga", "Ga", "Sc", "Sc", "Sc"], "cartesian_positions_angstrom": [[0.617, 3.771, -15.097], [-3.424, 3.775, -14.958], [-1.313, 9.096, -14.944], [-1.248, 1.451, -14.882], [-3.475, 6.768, -14.879], [0.622, 6.711, -14.803], [2.891, 6.12, -13.124], [-1.432, 3.114, -12.889], [2.405, 3.13, -12.878], [0.974, 8.424, -12.856], [-5.26, 6.007, -12.832], [-1.626, 6.426, -12.742], [0.489, 4.795, -12.688], [4.768, 4.127, -12.299], [-3.104, 5.31, -10.553], [-1.53, 2.641, -10.43], [1.511, 7.992, -10.418], [1.578, 2.681, -10.407], [0.062, 5.297, -10.385], [3.115, 5.312, -10.38], [-0.067, 10.601, -10.325], [-1.519, 8.098, -10.307], [-1.525, 6.233, -9.926], [-4.625, 6.207, -9.854], [-3.078, 3.56, -9.83], [1.555, 6.218, -9.764], [0.012, 3.53, -9.768], [4.608, 6.224, -9.706], [3.066, 3.564, -9.688], [0.031, 8.87, -9.644], [-3.078, 3.556, -7.915], [-1.536, 6.217, -7.93], [-4.618, 6.212, -7.906], [0.008, 3.545, -7.871], [1.543, 6.219, -7.866], [4.61, 6.223, -7.838], [3.07, 3.56, -7.828], [0.01, 8.878, -7.803], [-1.539, 4.446, -7.296], [-3.073, 7.09, -7.283], [-0.008, 7.088, -7.252], [-4.598, 4.451, -7.252], [0.011, 1.775, -7.252], [3.07, 7.12, -7.249], [1.531, 4.446, -7.238], [4.613, 4.445, -7.222], [0.006, 1.777, -5.351], [1.534, 4.444, -5.346], [-4.605, 4.446, -5.352], [-3.074, 7.096, -5.362], [4.613, 4.443, -5.336], [3.074, 7.114, -5.35], [-1.54, 4.444, -5.37], [-0.005, 7.095, -5.35], [-4.611, 6.218, -4.722], [3.073, 3.547, -4.725], [-3.072, 3.559, -4.724], [-1.541, 6.212, -4.726], [0.005, 8.878, -4.726], [4.614, 6.221, -4.72], [-0.005, 3.555, -4.728], [1.538, 6.218, -4.72], [-4.614, 6.215, -2.832], [3.076, 3.552, -2.832], [-3.076, 3.552, -2.832], [-1.538, 6.215, -2.832], [0.0, 8.879, -2.832], [4.614, 6.215, -2.832], [0.0, 3.552, -2.832], [1.538, 6.215, -2.832], [-3.076, 5.327, -2.209], [-1.538, 7.991, -2.209], [-1.538, 2.664, -2.209], [0.0, 5.327, -2.209], [1.538, 7.991, -2.209], [0.0, 0.0, -2.209], [1.538, 2.664, -2.209], [3.076, 5.327, -2.209], [-3.076, 5.327, -0.315], [-1.538, 7.991, -0.315], [-1.538, 2.664, -0.315], [0.0, 5.327, -0.315], [1.538, 7.991, -0.315], [0.0, 0.0, -0.315], [1.538, 2.664, -0.315], [3.076, 5.327, -0.315], [-4.614, 6.215, 0.315], [3.076, 3.552, 0.315], [-3.076, 3.552, 0.315], [-1.538, 6.215, 0.315], [0.0, 8.879, 0.315], [4.614, 6.215, 0.315], [0.0, 3.552, 0.315], [1.538, 6.215, 0.315], [-4.614, 6.215, 2.203], [3.076, 3.552, 2.203], [-3.076, 3.552, 2.203], [-1.538, 6.215, 2.203], [0.0, 8.879, 2.203], [4.614, 6.215, 2.203], [0.0, 3.552, 2.203], [1.538, 6.215, 2.203], [0.0, 1.776, 2.826], [1.538, 4.44, 2.826], [-4.614, 4.44, 2.826], [-3.076, 7.103, 2.826], [4.614, 4.44, 2.826], [3.076, 7.103, 2.826], [-1.538, 4.44, 2.826], [0.0, 7.103, 2.826], [0.001, 1.778, 4.718], [1.537, 4.436, 4.721], [-4.616, 4.442, 4.723], [-3.075, 7.097, 4.719], [4.614, 4.436, 4.721], [3.074, 7.106, 4.718], [-1.536, 4.44, 4.724], [-0.002, 7.104, 4.721], [-4.616, 6.219, 5.358], [3.074, 3.538, 5.35], [-3.076, 3.557, 5.352], [-1.537, 6.215, 5.361], [-0.001, 8.88, 5.362], [4.617, 6.217, 5.341], [0.002, 3.55, 5.364], [1.534, 6.213, 5.345], [4.624, 6.22, 7.218], [1.531, 6.208, 7.224], [3.08, 3.522, 7.233], [-3.081, 3.556, 7.236], [-4.62, 6.226, 7.244], [-1.539, 6.22, 7.251], [-0.008, 3.548, 7.257], [0.006, 8.875, 7.254], [3.087, 5.306, 7.782], [1.552, 7.978, 7.847], [-1.552, 2.662, 7.859], [-3.087, 5.346, 7.864], [0.006, 0.009, 7.869], [-0.01, 5.321, 7.882], [-1.534, 7.986, 7.891], [1.532, 2.662, 7.903], [3.104, 5.284, 9.625], [1.576, 7.922, 9.752], [-3.084, 5.349, 9.756], [-1.621, 2.657, 9.762], [-0.033, 10.623, 9.771], [0.043, 5.34, 9.786], [-1.458, 8.02, 9.813], [1.498, 2.71, 9.818], [1.607, 6.153, 10.348], [0.082, 8.861, 10.371], [-3.094, 3.611, 10.402], [4.57, 6.185, 10.393], [3.093, 3.561, 10.449], [-0.07, 3.522, 10.452], [-1.542, 6.23, 10.481], [-4.64, 6.238, 10.557], [-3.005, 7.231, 11.996], [-4.684, 4.206, 11.961], [-1.243, 4.56, 12.062], [-0.312, 1.635, 12.1], [2.806, 5.437, 12.133], [-2.779, 2.525, 13.311], [5.188, 4.508, 13.844], [-3.033, 4.956, 14.156], [1.053, 4.489, 14.11], [3.223, 5.858, 15.014], [-5.206, 5.996, 14.739], [-0.888, 5.924, 14.902], [3.16, 2.911, 15.183], [1.172, 8.111, 15.069], [-0.935, 2.909, 15.291], [3.143, 7.438, 17.024], [1.128, 2.063, 16.97], [-0.916, 7.45, 16.937], [-3.022, 5.12, 17.021], [1.105, 5.105, 16.98], [5.23, 5.106, 16.97], [3.147, 5.668, 18.865], [-5.043, 5.672, 18.87], [-0.937, 5.696, 18.866], [3.178, 2.706, 18.815], [1.089, 8.028, 18.845], [-0.929, 2.717, 18.837], [3.131, 7.448, 20.705], [1.13, 2.117, 20.736], [-0.937, 7.47, 20.725], [-2.994, 5.145, 20.778], [1.105, 5.109, 20.825], [5.214, 5.101, 20.73]]}, "structure_relaxed_in_r2scan": {"lattice_angstrom": [[6.152, 5.327, 0.0], [-6.152, 5.327, 0.0], [-1.653, -0.958, 37.548]], "species": ["Sc", "Sc", "Sc", "Ga", "Ga", "Ga", "Sc", "Ga", "Ga", "Ga", "Sc", "Sc", "Si", "Si", "Si", "Si", "Si", "Si", "Si", "Si", "Si", "Si", "C", "C", "C", "C", "C", "C", "C", "C", "Si", "Si", "Si", "Si", "Si", "Si", "Si", "Si", "C", "C", "C", "C", "C", "C", "C", "C", "Si", "Si", "Si", "Si", "Si", "Si", "Si", "Si", "C", "C", "C", "C", "C", "C", "C", "C", "Si", "Si", "Si", "Si", "Si", "Si", "Si", "Si", "C", "C", "C", "C", "C", "C", "C", "C", "Si", "Si", "Si", "Si", "Si", "Si", "Si", "Si", "C", "C", "C", "C", "C", "C", "C", "C", "Si", "Si", "Si", "Si", "Si", "Si", "Si", "Si", "C", "C", "C", "C", "C", "C", "C", "C", "Si", "Si", "Si", "Si", "Si", "Si", "Si", "Si", "C", "C", "C", "C", "C", "C", "C", "C", "Si", "Si", "Si", "Si", "Si", "Si", "Si", "Si", "C", "C", "C", "C", "C", "C", "C", "C", "Si", "Si", "Si", "Si", "Si", "Si", "Si", "Si", "C", "C", "C", "C", "C", "C", "C", "C", "Sc", "Sc", "Sc", "Sc", "Sc", "Si", "Ga", "Ga", "Ga", "Ga", "Ga", "Ga", "Sc", "Sc", "Sc", "Ga", "Ga", "Ga", "Sc", "Sc", "Sc", "Ga", "Ga", "Ga", "Sc", "Sc", "Sc", "Ga", "Ga", "Ga", "Sc", "Sc", "Sc"], "cartesian_positions_angstrom": [[0.679, 3.705, -15.114], [-3.388, 3.707, -14.952], [-1.282, 9.038, -14.971], [-1.203, 1.4, -14.894], [-3.413, 6.75, -14.842], [0.672, 6.642, -14.784], [2.932, 6.066, -13.144], [-1.389, 3.033, -12.898], [2.403, 3.066, -12.864], [1.005, 8.4, -12.871], [-5.28, 5.963, -12.889], [-1.578, 6.425, -12.66], [0.515, 4.711, -12.701], [4.799, 4.069, -12.353], [-3.13, 5.307, -10.556], [-1.531, 2.643, -10.439], [1.494, 7.995, -10.419], [1.579, 2.672, -10.4], [0.056, 5.296, -10.38], [3.096, 5.327, -10.408], [-0.064, 10.607, -10.339], [-1.528, 8.107, -10.305], [-1.535, 6.234, -9.927], [-4.629, 6.212, -9.814], [-3.085, 3.549, -9.83], [1.537, 6.223, -9.756], [0.01, 3.534, -9.766], [4.606, 6.225, -9.719], [3.061, 3.571, -9.686], [0.021, 8.877, -9.642], [-3.085, 3.558, -7.919], [-1.539, 6.223, -7.926], [-4.623, 6.215, -7.892], [0.006, 3.548, -7.874], [1.538, 6.222, -7.866], [4.607, 6.224, -7.851], [3.067, 3.567, -7.833], [0.005, 8.883, -7.806], [-1.543, 4.449, -7.293], [-3.075, 7.097, -7.274], [-0.011, 7.095, -7.244], [-4.603, 4.451, -7.242], [0.003, 1.779, -7.243], [3.069, 7.119, -7.248], [1.529, 4.449, -7.231], [4.61, 4.449, -7.216], [0.002, 1.779, -5.35], [1.533, 4.444, -5.344], [-4.606, 4.446, -5.35], [-3.074, 7.098, -5.361], [4.611, 4.446, -5.336], [3.072, 7.113, -5.353], [-1.541, 4.445, -5.371], [-0.006, 7.097, -5.349], [-4.613, 6.219, -4.721], [3.073, 3.548, -4.722], [-3.072, 3.557, -4.723], [-1.541, 6.214, -4.723], [0.003, 8.88, -4.722], [4.612, 6.223, -4.717], [-0.006, 3.556, -4.725], [1.537, 6.22, -4.718], [-4.614, 6.215, -2.832], [3.076, 3.552, -2.832], [-3.076, 3.552, -2.832], [-1.538, 6.215, -2.832], [0.0, 8.879, -2.832], [4.614, 6.215, -2.832], [0.0, 3.552, -2.832], [1.538, 6.215, -2.832], [-3.076, 5.327, -2.209], [-1.538, 7.991, -2.209], [-1.538, 2.664, -2.209], [0.0, 5.327, -2.209], [1.538, 7.991, -2.209], [0.0, 0.0, -2.209], [1.538, 2.664, -2.209], [3.076, 5.327, -2.209], [-3.076, 5.327, -0.315], [-1.538, 7.991, -0.315], [-1.538, 2.664, -0.315], [0.0, 5.327, -0.315], [1.538, 7.991, -0.315], [0.0, 0.0, -0.315], [1.538, 2.664, -0.315], [3.076, 5.327, -0.315], [-4.614, 6.215, 0.315], [3.076, 3.552, 0.315], [-3.076, 3.552, 0.315], [-1.538, 6.215, 0.315], [0.0, 8.879, 0.315], [4.614, 6.215, 0.315], [0.0, 3.552, 0.315], [1.538, 6.215, 0.315], [-4.614, 6.215, 2.203], [3.076, 3.552, 2.203], [-3.076, 3.552, 2.203], [-1.538, 6.215, 2.203], [0.0, 8.879, 2.203], [4.614, 6.215, 2.203], [0.0, 3.552, 2.203], [1.538, 6.215, 2.203], [0.0, 1.776, 2.826], [1.538, 4.44, 2.826], [-4.614, 4.44, 2.826], [-3.076, 7.103, 2.826], [4.614, 4.44, 2.826], [3.076, 7.103, 2.826], [-1.538, 4.44, 2.826], [0.0, 7.103, 2.826], [-0.0, 1.777, 4.717], [1.536, 4.434, 4.721], [-4.618, 4.44, 4.723], [-3.076, 7.097, 4.718], [4.612, 4.435, 4.721], [3.073, 7.105, 4.719], [-1.537, 4.44, 4.724], [-0.004, 7.103, 4.721], [-4.617, 6.219, 5.354], [3.073, 3.538, 5.351], [-3.078, 3.557, 5.351], [-1.539, 6.215, 5.36], [-0.004, 8.878, 5.361], [4.615, 6.215, 5.34], [0.0, 3.549, 5.362], [1.532, 6.211, 5.346], [4.62, 6.216, 7.218], [1.53, 6.208, 7.228], [3.079, 3.523, 7.238], [-3.085, 3.554, 7.238], [-4.622, 6.226, 7.243], [-1.542, 6.22, 7.253], [-0.01, 3.547, 7.256], [0.003, 8.873, 7.256], [3.085, 5.306, 7.791], [1.547, 7.979, 7.846], [-1.554, 2.658, 7.854], [-3.092, 5.345, 7.864], [0.005, 0.01, 7.864], [-0.014, 5.319, 7.881], [-1.537, 7.985, 7.895], [1.529, 2.661, 7.902], [3.087, 5.286, 9.634], [1.558, 7.917, 9.749], [-3.085, 5.341, 9.753], [-1.61, 2.653, 9.75], [-0.039, 10.617, 9.759], [0.047, 5.34, 9.784], [-1.474, 8.018, 9.817], [1.504, 2.7, 9.818], [1.596, 6.155, 10.349], [0.065, 8.866, 10.368], [-3.093, 3.598, 10.386], [4.569, 6.181, 10.39], [3.082, 3.557, 10.455], [-0.069, 3.509, 10.449], [-1.554, 6.221, 10.475], [-4.642, 6.228, 10.548], [-2.993, 7.219, 12.019], [-4.658, 4.21, 11.935], [-1.226, 4.581, 12.051], [-0.323, 1.618, 12.092], [2.855, 5.435, 12.147], [-2.755, 2.533, 13.348], [5.188, 4.566, 13.913], [-3.02, 4.947, 14.14], [1.078, 4.523, 14.13], [3.202, 5.908, 15.021], [-5.154, 6.058, 14.67], [-0.885, 5.984, 14.835], [3.183, 2.981, 15.259], [1.175, 8.116, 15.096], [-0.924, 2.94, 15.352], [3.144, 7.435, 17.044], [1.158, 2.039, 16.979], [-0.892, 7.436, 16.96], [-2.988, 5.153, 17.005], [1.119, 5.113, 16.982], [5.234, 5.104, 16.959], [3.164, 5.681, 18.878], [-5.032, 5.666, 18.869], [-0.922, 5.702, 18.862], [3.203, 2.746, 18.822], [1.102, 8.041, 18.877], [-0.929, 2.72, 18.851], [3.13, 7.45, 20.719], [1.145, 2.078, 20.733], [-0.927, 7.439, 20.733], [-2.973, 5.123, 20.774], [1.113, 5.096, 20.814], [5.237, 5.057, 20.734]]}}], "notes_on_the_results": {"notes": ["the search could add or remove atoms at the chemical potentials given, as if from a reservoir, and the interface energy includes what that gained; had the two crystals been their only source, with pure elements left over, the same cells would give 1.71 J/m², or less if those elements reacted in turn"]}, "run_times": ["structure search with the learned potential PET-MAD, 4 runs (118 to 191 atoms): 485 to 577 s each on 16 vCPUs (AMD EPYC, Intel Xeon).", "r²SCAN relaxation in our DFT code, 4 runs (118 to 191 atoms): 133 to 319 s each on 16 vCPUs (AMD EPYC, Intel Xeon).", "r²SCAN single point in our DFT code (118 atoms): 230 s on 16 vCPUs (AMD EPYC).", "r²SCAN single point in our DFT code, 3 runs (165 to 191 atoms): 123 to 165 s each on 16 vCPUs (AMD EPYC)."]}